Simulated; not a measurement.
{"formula": "TaFeSb", "space_group": "F-43m", "property": "lattice thermal conductivity", "of": {"temperature_K": 300}, "method": {"name": "the phonons' Boltzmann equation with three-phonon, four-phonon and isotope scattering, and wave-like tunnelling between branches, on forces from r²SCAN", "program": "The DFT code, phono3py 4.13 and FourPhonon 1.3, with our own scripts for the force constants", "known_error": "In our test of r²SCAN near 300 K on 44 crystals that are bonded in three dimensions, it lay typically 13% above single crystals' measured values and 50% above polycrystals', and one in ten was off by a factor of 2."}, "notes": ["The conductivity is a mean over directions, for the perfect lattice as it is at 0 K, whether or not that survives to this temperature.", "The force constants were fitted to the forces in 78 randomly displaced supercells, with Born charges found by perturbation theory with r²SCAN.", "The strongest bonds set the cubic forces' share, which says little of a loosely held atom.", "The carriers' medians are weighted by the heat that each mode carries, and that of the free path needn't be the product of the other two. These medians follow whichever modes still carry the heat, so more scattering can raise them.", "Branches are counted from the lowest at each wavevector.", "The phonons' mesh has 4,913 wavevectors, and a listed mode's share of the heat is that of all its equivalent wavevectors together. The modes nearest Γ also stand for the longer waves that the mesh misses, so their shares, and those of the lowest frequencies, depend on the mesh.", "The grains' walls are taken to scatter every phonon.", "The crystal is taken as perfectly ordered, and any mixing of its elements on one kind of site, as in a solid solution, would usually lower the conductivity, and greatly if their masses differ widely.", "Wavevectors q are in the reciprocal axes of the conventional cell.", "The values leave out spin–orbit coupling."], "caution": "The crystal's structure or ground state is in some doubt; see the notes after the results.", "structure": {"cell": {"a": 5.914}, "sites": [["Ta", "4a", 0, 0, 0], ["Fe", "4c", 0.25, 0.25, 0.25], ["Sb", "4b", 0.5, 0.5, 0.5]], "relaxed_in": "r²SCAN", "starting_structure": "a calculated one from the Alexandria database"}, "values": {"conductivity_W_per_m_K": 31, "isotopically_pure_conductivity_W_per_m_K": 31, "conductivity_in_100_nm_grains_W_per_m_K": 17, "frequency_below_which_heat_is_carried_in_100_nm_grains_cm-1": {"50%": 109, "90%": 182}, "percent_of_heat_by_the_lowest_three_branches_in_100_nm_grains": 82, "lattice_thermal_diffusivity_mm2_per_s": 14, "isochoric_heat_capacity_MJ_per_m3_K": 2.22, "heat_carriers": {"median_free_path_nm": 65, "median_speed_km_per_s": 2.8, "median_lifetime_ps": 23, "percent_of_heat_capacity_that_carries_half_the_heat": 3.8}, "frequency_below_which_heat_is_carried_cm-1": {"50%": 94, "90%": 168}, "percent_of_heat_by_frequency_cm-1": {"0 to 20": 5, "20 to 40": 14, "40 to 60": 12, "60 to 80": 10, "80 to 100": 14, "100 to 120": 22, "120 to 140": 10, "140 to 160": 2, "160 to 180": 4, "180 to 200": 4, "over 200": 3}, "percent_of_heat_by_branch": {"1": 23, "2": 31, "3": 34, "4": 6, "5": 2, "6": 2, "7 to 9": 2}, "modes_that_carry_the_most_heat": [{"branch": 3, "at": "q = (1/17, 1/17, 1/17)", "equivalent_wavevectors": 8, "frequency_cm-1": 29, "speed_km_per_s": 5.1, "lifetime_ps": 310, "percent_of_heat": 6.1}, {"branch": 3, "at": "q = (3/17, 1/17, 1/17)", "equivalent_wavevectors": 24, "frequency_cm-1": 58, "speed_km_per_s": 5.2, "lifetime_ps": 52, "percent_of_heat": 2.2}, {"branch": 3, "at": "q = (2/17, 0, 0)", "equivalent_wavevectors": 6, "frequency_cm-1": 37, "speed_km_per_s": 5.5, "lifetime_ps": 120, "percent_of_heat": 2.0}, {"branch": 3, "at": "q = (2/17, 2/17, 0)", "equivalent_wavevectors": 12, "frequency_cm-1": 48, "speed_km_per_s": 5.0, "lifetime_ps": 64, "percent_of_heat": 1.4}, {"branch": 2, "at": "q = (2/17, 0, 0)", "equivalent_wavevectors": 6, "frequency_cm-1": 18, "speed_km_per_s": 2.7, "lifetime_ps": 370, "percent_of_heat": 1.4}, {"branch": 1, "at": "q = (2/17, 0, 0)", "equivalent_wavevectors": 6, "frequency_cm-1": 18, "speed_km_per_s": 2.7, "lifetime_ps": 370, "percent_of_heat": 1.4}, {"branch": 3, "at": "q = (5/17, 3/17, 1/17)", "equivalent_wavevectors": 48, "frequency_cm-1": 99, "speed_km_per_s": 4.5, "lifetime_ps": 25, "percent_of_heat": 1.4}, {"branch": 1, "at": "q = (2/17, 2/17, 0)", "equivalent_wavevectors": 12, "frequency_cm-1": 26, "speed_km_per_s": 2.8, "lifetime_ps": 210, "percent_of_heat": 1.4}], "heat_capacity_weighted_anharmonic_linewidth_percent_of_frequency": 0.4, "cubic_forces_at_classical_thermal_displacements_percent_of_harmonic": 10, "four_phonon_percent_of_heat_carrying_phonons_scattering": 3, "tunnelling_percent_of_conductivity": 0}, "measured": ["Measured: thermal conductivity 8.8 W/(m K) (polycrystal, 295 K, laser flash)."], "ground_state": {"method": "r²SCAN", "program": "dft", "energy_above_hull_meV_per_atom": 0, "magnetic_order": "none"}, "notes_on_the_results": {"notes": ["The conductivity would be 4% higher without four-phonon scattering, and 2% lower in the relaxation-time approximation.", "Our own correction for the longest sound waves, which phono3py's mesh samples poorly, gives 7% of the conductivity.", "By the fitted force constants, the lowest optical mode at Γ is 183 cm⁻¹, with 51% of its kinetic energy on Sb and 46% on Ta; and the lowest mode of the waves that double the cell, at X, is 100 cm⁻¹, moving the atoms mostly along the wavevector, with 64% of its kinetic energy on Ta and 36% on Sb. A mode can be low because its atoms are heavy, so these shares needn't show which atom is held most loosely.", "A separate calculation of its harmonic spectrum, by frozen waves, found no imaginary mode at its own wavevectors.", "The remaining notes are on the crystal's structure and ground state.", "Without spin–orbit coupling, a narrow gap in r²SCAN of a compound of Sb, Te, Hg or Tl can be too wide as well as too narrow."]}, "run_times": {"this_property": ["Drawing of randomly displaced supercells: 1 s on 4 vCPUs (AMD EPYC).", "r²SCAN single point, 78 runs: from 14 s (18 atoms, 18 k-points) to 39 s (30 atoms, 18 k-points) on 4 vCPUs (AMD EPYC), summing to 34 min.", "r²SCAN single point, 4 runs (30 atoms): from 20 s to 27 s (both of those: 36 k-points) on 16 vCPUs (AMD EPYC), summing to 98 s.", "r²SCAN DFPT permittivity and Born charges with their ground state (3 atoms, 7×7×7 k-mesh, further k-points of its own for the field's response): 11 s on 4 vCPUs (AMD EPYC).", "phono3py and FourPhonon, phonon Boltzmann transport with three-phonon scattering and randomly sampled four-phonon processes, after a fit of force constants to given forces (3 atoms, 4,913 three-phonon q-points): 79 s on 16 vCPUs (AMD EPYC).", "Together these used 3.1 vCPU-hours."]}}